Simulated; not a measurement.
{"formula": "C8H8Br4", "space_group": "P2_1/c", "property": "orbital make-up of the electronic states", "method": {"name": "r²SCAN+rVV10, with Löwdin's projections of the states", "program": "our DFT code", "known_error": "In our tests on 61 crystals, our DFT code and VASP agreed within 0.05 eV on a centre and 1 point on a share nine times in ten, but another choice of orbitals often changes a share by 10 to 60% of itself, and typically moves a centre by 0.1 eV, or by 0.3 for an early metal's d and 0.7 for a metal's p."}, "notes": ["Our DFT code projects the states on free atoms' orbitals, made orthogonal by Löwdin's method, and our own script averages over energy, so counts and shares are approximate.", "A shell's centre is the mean energy of the middle 80% of its filled states, over all its element's atoms, and its marks are the means around their 10% and 90% points. Its count includes its share of the bonds, so a formally empty shell has one too.", "Energies are from the valence-band top, and states are counted down to −12 eV, or −17 for C 2p and Br 4p. A shell may have gaps between its marks, so its centre is a mean and needn't be a level. Weight in a distant band can pull a mark far out, and the centre too.", "The shares of the highest filled and the lowest empty state are means over any states that are degenerate with them. Those within 0.3 eV can differ, since a flatter band nearby can outweigh that state.", "The rest of the states lies in shells that aren't named, such as most elements' outer s, or in no orbital, as between the atoms.", "These states are calculated without spin–orbit coupling, which would split Br 4p.", "The remaining notes are on the crystal's structure and ground state.", "In a crystal of molecules, the gap in r²SCAN+rVV10 was typically 35 to 45% narrower than by G₀W₀ in our tests."], "structure": {"cell": {"a": 6.513, "b": 12.261, "c": 8.141, "beta": 127.42}, "sites": [["C", "4e", 0.0653, 0.1077, 0.4648], ["C", "4e", 0.2103, 0.5752, 0.1397], ["C", "4e", 0.2423, 0.0088, 0.523], ["C", "4e", 0.4089, 0.6193, 0.3173], ["H", "4e", 0.0839, 0.1633, 0.3702], ["H", "4e", 0.1326, 0.1515, 0.607], ["H", "4e", 0.1915, 0.5289, 0.8805], ["H", "4e", 0.4414, 0.037, 0.6111], ["Br", "4e", 0.2389, 0.0879, 0.0587], ["Br", "4e", 0.3727, 0.7228, 0.4713]], "relaxed_in": "r²SCAN+rVV10", "starting_structure": "a measured one from the Crystallography Open Database"}, "values": {"filled_shells": {"C 2p": {"electrons_per_atom": 3.1, "centre_eV": null, "lower_mark_eV": null, "upper_mark_eV": -1.8}, "H 1s": {"electrons_per_atom": 0.7, "centre_eV": -5.29, "lower_mark_eV": -10.2, "upper_mark_eV": -2.6}, "Br 4p": {"electrons_per_atom": 5.0, "centre_eV": -2.81, "lower_mark_eV": -6.4, "upper_mark_eV": -1.2}}, "shares_within_0.3_eV_of_the_valence_band_top_percent": {"C 2p": 54, "Br 4p": 40, "H 1s": 5, "the rest": 2}, "shares_within_0.3_eV_of_the_conduction_band_bottom_percent": {"Br 4p": 41, "C 2p": 21, "H 1s": 1, "the rest": 37}, "shares_of_the_highest_filled_state_percent": {"C 2p": 54, "Br 4p": 41, "H 1s": 4, "the rest": 1}, "shares_of_the_lowest_empty_state_percent": {"Br 4p": 40, "C 2p": 21, "H 1s": 1, "the rest": 38}}, "ground_state": {"method": "r²SCAN+rVV10", "program": "our DFT code", "energy_above_hull_meV_per_atom": 183, "magnetic_order": "none"}, "notes_on_the_results": {"notes": ["Part of C 2p lies far down, among the s bands, which pull its lower mark down to −12.3 eV, and can pull its centre too, which comes out at −5.58 eV, so neither is given as a value."]}, "run_times": {"this_property": ["Our DFT code, r²SCAN+rVV10 single point with density of states (40 atoms, 48 k-points, 405-point k-mesh for the density of states): 49 s on 16 vCPUs (AMD EPYC)."]}}